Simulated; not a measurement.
{"step": "cyclo[CH(SiCl)CHCHCHCH]* → (Cp)* + SiCl*", "abbreviations": {"Cp": "cyclopentadienyl, C5H5"}, "face": "tetragonal MoSi₂(110)", "about": "Part of a network of reactions for the thermal atomic layer deposition of MoSi2 on itself. The slab was cut from the crystal at rev-vdW-DF2's lattice (a = 3.215, c = 7.867 Å), and is 6.8 Å thick, with its lowest 50% of atoms held and Mo and Si outermost. In rev-vdW-DF2 its surface energy is 8% above that of the lowest face that was tried, (112), at chemical potentials midway between those of the film's equilibria with its two neighbouring solids. In rev-vdW-DF2's tests of this slab with Cl, CO and an adatom, a finer k-mesh than the energies' moved an energy of adsorption by up to 0.005 eV (0.2%), a wider cell (where the site was the same) by 0.007 eV (0.3%), and more held layers by 0.04 eV (2.1%), where the percentages are of those energies' mean size. The film is taken to be this form of the crystal, though it may grow in another, or be amorphous.", "method": "Plane-wave PAW DFT in our DFT code. rev-vdW-DF2 made the structures and vibrations, from starts that learned potentials proposed, and r²SCAN+rVV10, optB88-vdW and RPBE are single points on those structures. optB88-vdW is close kin to rev-vdW-DF2, so their agreement shows little, and RPBE has no dispersion, so it binds large fragments too weakly. A star marks what is adsorbed. Each fragment is alone in its cell on a clean face, where a film that grows is crowded and rough. Energies are electronic, with no zero-point energy unless they say so. The slab is Mo28Si56, with its lowest 42 atoms held, in a cell of 1.25 nm² by 25 Å, with a dipole correction. Its k-mesh is 2×2 shifted for structures and 3×3 for energies, which are extrapolated from a Gaussian smearing of 0.2 eV. Each energy had a search for lower electronic states. rev-vdW-DF2's also tested for a magnet, and the other methods have spin only where it found one. Wavenumbers are with the slab held still, so by the reduced mass the stretch of a bond to one of its atoms is too low, by up to about half where that atom is much the lighter. Reactants and products are each at their lowest found, and apart, from runs that aren't among those timed here. Atoms count as bonded within 1.22 times the sum of their covalent radii plus 0.1 Å, and hollows of different stacking aren't told apart.", "search": "The learned potential PET-MAD began 18 scans and 40 guesses with the bonds half made, and refined the lowest, which it also tried at 24 other places. Another learned potential climbed from 32 copies of the lowest tops. DFT tried 4 of the lowest paths, and a lower one may exist. Moves between sites and conformers are taken to be faster than the step. One calculator jumped between all these structures, which is the likely cause of any warning on its trajectory's energy.", "known_errors": ["Against 15 barriers of small molecules on Ru, Rh, Ir and NiAl, derived from measurements (three are those of functionals that match molecular beams, one of them RPBE), the mean absolute error was 0.41 eV (46% of the mean size) in rev-vdW-DF2, 0.50 (55%) in r²SCAN+rVV10, 0.35 (39%) in optB88-vdW and 0.16 (18%) in RPBE. On average rev-vdW-DF2 put the 7 from the gas 0.56 eV (77%) too low, the 5 splittings on the surface 0.29 eV (31%) too low and the 3 recombinations 0.28 eV (22%) too high. In rev-vdW-DF2, 29 differences between them of over 0.2 eV (0.87 on average) were 58% off, and 86% had the right sign. So rev-vdW-DF2 missed our pass mark (0.2 eV and 25%, with differences under 50% off and 85% right in sign). RPBE met it. Trends between faces are barely tested. No measured case had a halogen, a precursor or a large ligand, or was on Mo or a silicide.", "A random 162 steps were searched again on PET-MAD alone, about three times as hard and from another seed. In rev-vdW-DF2 its top was over 0.1 eV lower (about 14% of a typical barrier) in 24, and that much higher in 11. Only 10 of the lower ones were converged saddles that lead to the products, and those were at most 0.5 eV lower.", "As a test of the program alone, VASP made r²SCAN+rVV10 single points on the same structures for 1099 steps of smaller fragments without spin. Its barriers differed from our DFT code's by a mean 0.004 eV (0.6% of their mean size), and by at most 0.03."], "outcome": "The top is a saddle that was converged on DFT's forces, with a negative curvature along its mode. DFT relaxations from its two sides gave the structures before and after it. Those could stop at 0.05 eV/Å, so either may be a shelf and no true minimum.", "top_above_the_reactants_eV": {"rev-vdW-DF2": 0.85, "r²SCAN+rVV10": 0.92, "optB88-vdW": 0.79, "RPBE": 0.69, "range": "0.23 eV, 28% of their mean size (0.13 eV without RPBE)"}, "reaction_energy_eV": {"rev-vdW-DF2": 0.27, "r²SCAN+rVV10": 0.21, "optB88-vdW": 0.26, "RPBE": 0.14, "range": "0.13 eV, 59% of their mean size (0.06 eV without RPBE)", "signs": "agree"}, "rates": {"about": "By transition-state theory, at kT/h over the highest in free energy of the top and the two sides, with no tunnelling, diffusion or count of equivalent paths. Where two fragments meet, a constant is per site, and is to be multiplied by both coverages. The adsorbate's atoms vibrate harmonically on a rigid slab, with imaginary modes and those under 50 cm⁻¹ raised to that, which understates the entropy of what is loosely bound.", "°C": [200, 300, 400], "forward": {"rev-vdW-DF2_zero_point_change_to_the_top_eV": -0.02, "rev-vdW-DF2_prefactor_over_the_top_at_300_°C_per_s": "3.3e+13", "log10_rate_constant_per_s": {"rev-vdW-DF2": [4.6, 6.2, 7.3], "r²SCAN+rVV10": [3.8, 5.6, 6.8], "optB88-vdW": [5.3, 6.8, 7.8], "RPBE": [6.3, 7.6, 8.6], "range": [2.5, 2.0, 1.8], "range_without_RPBE": [1.5, 1.2, 1.0]}}, "backward": {"rev-vdW-DF2_zero_point_change_to_the_top_eV": -0.03, "rev-vdW-DF2_prefactor_over_the_top_at_300_°C_per_s": "1.0e+13", "log10_rate_constant_per_s": {"rev-vdW-DF2": [7.0, 8.1, 8.9], "r²SCAN+rVV10": [5.7, 7.0, 7.9], "optB88-vdW": [7.7, 8.7, 9.4], "RPBE": [7.4, 8.4, 9.1], "range": [2.0, 1.7, 1.5], "range_without_RPBE": [2.0, 1.7, 1.5]}}}, "in_rev-vdW-DF2": {"apart": {"cyclo[CH(SiCl)CHCHCHCH]*": "Si to 1 Mo and 1 Si; C to 1 Mo (×2); C to 1 Si (×2)", "(Cp)*": "C to 1 Mo (×3); C to 1 Si (×2)", "SiCl*": "Si to 2 Mo and 2 Si"}, "along_the_path": {"before": {"eV_against_the_top_on_the_structures_mesh": -0.64, "parting_Si2–C3_Å": 1.93, "bonded": "Si to 1 Mo and 1 Si; C to 1 Mo (×2); C to 1 Mo and 1 Si; C to 1 Si"}, "top": {"eV_against_the_top_on_the_structures_mesh": 0.0, "parting_Si2–C3_Å": 2.48, "bonded": "Si to 2 Mo and 2 Si; C to 1 Mo (×2); C to 1 Si"}, "after": {"eV_against_the_top_on_the_structures_mesh": -0.05, "parting_Si2–C3_Å": 2.94, "bonded": "Si to 2 Mo and 2 Si; C to 1 Mo (×2); C to 1 Si"}}, "at_the_top": {"bonds_to_the_slab_Å": {"Si2–Si(s)": [2.33, 2.35], "Si2–Mo(s)": [2.71, 2.88], "C7–Mo(s)": [2.41], "C9–Mo(s)": [2.44], "C11–Si(s)": [1.99]}, "own_bonds_Å": {"Cl1–Si2": 2.13, "C3–C5": 1.4, "C5–C7": 1.43, "C7–C9": 1.44, "C3–C11": 1.49, "C9–C11": 1.52}, "bader_charge_e": -1.03, "bader_charges_e": {"Cl1": -0.74, "Si2": 0.52, "C3": -0.15, "C5": -0.03, "C7": -0.15, "C9": -0.22, "C11": -0.5}, "work_function_eV": {"clean": 4.45, "with_it": 4.4}, "d_band_centre_of_the_bonded_atoms_when_clean_eV": -0.11, "largest_move_of_a_slab_atom_Å": 0.51, "wavenumbers_cm-1": "104i 47 74 93 117 163 196 205 259 302 322 490 547 627 705 732 779 802 861 877 912 925 965 1025 1045 1052 1203 1215 1303 1349 1412 2975 3009 3089 3107 3113", "structure_Å": "Cl1 0.00 0.00 3.49; Si2 -1.10 -0.14 1.67; C3 -3.22 -0.42 2.93; H4 -2.46 -0.80 3.62; C5 -3.67 0.90 2.92; H6 -3.10 1.76 3.29; C7 -4.99 0.98 2.38; H8 -5.65 1.82 2.58; C9 -5.44 -0.35 2.09; H10 -6.47 -0.65 2.33; C11 -4.28 -1.30 2.37; H12 -4.51 -2.18 2.98; Si(s) 0.40 -0.28 -0.10; Si(s) -2.53 0.19 -0.16; Mo(s) -1.41 -2.21 -0.05; Mo(s) -0.67 2.13 -0.03; Mo(s) -4.95 0.77 -0.02; Si(s) -4.01 -1.88 0.49"}}, "run_times": ["a search for a fragment's poses with the learned potential PET-MAD (96 atoms): 1,071 s on 16 vCPUs (Intel Xeon).", "a search for a step's saddles with the learned potential PET-MAD (96 atoms): 703 s on 16 vCPUs (Intel Xeon).", "rev-vdW-DF2 search for a saddle and its ends in our DFT code, with the learned potential PET-MAD choosing the steps, 2 runs (96 atoms): 539 to 1,213 s each on 16 vCPUs (AMD EPYC, Intel Xeon).", "rev-vdW-DF2 relaxation of a slab in our DFT code (84 atoms): 23 s on 16 vCPUs (AMD EPYC).", "rev-vdW-DF2 single point on a slab in our DFT code, with a search for lower electronic states, 3 runs (84 to 96 atoms): 23 to 467 s each on 16 vCPUs (AMD EPYC, Intel Xeon).", "r²SCAN+rVV10 single point on a slab in our DFT code, with a search for lower electronic states, 2 runs (84 to 96 atoms): 89 to 137 s each on 16 vCPUs (AMD EPYC).", "optB88-vdW single point on a slab in our DFT code, with a search for lower electronic states, 2 runs (84 to 96 atoms): 34 to 136 s each on 16 vCPUs (AMD EPYC, Intel Xeon).", "RPBE single point on a slab in our DFT code, with a search for lower electronic states, 2 runs (84 to 96 atoms): 37 to 55 s each on 16 vCPUs (AMD EPYC).", "searches for saddles and their ends with a learned potential, and not DFT (96 atoms): 35 s on one shared H100.", "rev-vdW-DF2 force constants of an adsorbate by finite differences in our DFT code, 2 runs (96 atoms): 628 to 958 s each on 16 vCPUs (AMD EPYC, Intel Xeon)."]}